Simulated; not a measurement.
{"formula": "K2PbUCl8", "space_group": "P2/m", "property": "band gap", "method": {"name": "HSE06, without phonons or spin–orbit coupling", "program": "dft", "known_error": "We have no test on such magnets, and in our tests on four magnetic dioxides of actinides HSE06 missed the measured gap by 0.3 eV on average."}, "notes": ["The least direct gap is taken within one spin.", "Spin–orbit coupling, which is left out, may narrow this gap.", "In our tests on 186 insulators with lead, it took 0.3 eV off the gap in the median, and up to 1.4.", "Coordinates of k are in the reciprocal axes of the conventional cell.", "The remaining notes are on the crystal's structure and ground state.", "The ground state's moments on uranium are the spins alone, without the orbital moments that spin–orbit coupling brings. The real moments on uranium, and their order, may be quite different, or they may vanish.", "r²SCAN+U can choose the wrong magnetic order, or give one to a crystal that really has none."], "caution": "Some of these results are doubtful; see the notes after them.", "values": {"band_gap_eV": 2.83, "gap_type": "indirect, but nearly direct", "valence_top_at": "zone-boundary point k = (0.5, 0.5, 0)", "conduction_bottom_at": "Γ", "least_direct_gap_eV": 2.85, "least_direct_gap_at": "zone-boundary point k = (0.5, 0.5, 0)", "band_gap_with_spin_orbit_eV": null, "sizes_of_the_largest_moments_within_atomic_spheres_μB": {"U": 1.86}}, "structure": {"cell": {"a": 6.51, "b": 8.806, "c": 7.233, "beta": 91.72}, "sites": [["K", "2i", 0, 0.2481, 0], ["Pb", "1g", 0.5, 0, 0.5], ["U", "1h", 0.5, 0.5, 0.5], ["Cl", "2m", 0.2422, 0, 0.1899], ["Cl", "2n", 0.2669, 0.5, 0.1958], ["Cl", "4o", 0.2761, 0.2782, 0.6373]], "relaxed_in": "r²SCAN+U (U = 1 eV on uranium)", "starting_structure": "a calculated one from the Alexandria database"}, "ground_state": {"method": "r²SCAN+U", "program": "dft", "energy_above_hull_meV_per_atom": 62, "band_gap_eV": 1.54, "band_gap_with_spin_orbit_eV": 1.52, "magnetic_order": "ferromagnetic", "kind_of_order_is_decided_in_this_method": false}, "notes_on_the_results": {"notes": ["Both edges belong to the majority spin.", "HSE06's state is the lower of two that were found with the d or f orbitals filled differently, by 2 meV per atom.", "HSE06 with spin–orbit coupling isn't set up here for magnets. The change that the coupling makes in r²SCAN+U would leave a gap of 2.81 eV, but what it does to this partly filled shell there needn't hold in HSE06.", "The remaining notes are on the crystal's structure and ground state.", "The magnetic order is undecided, since the lowest states are too close to rank with confidence."]}, "run_times": {"this_property": ["HSE06 single point with band energies, 2 runs (12 atoms, 24 k-points, bands at 7 k-points, spin-polarised): 3.2 to 6.1 min each on 16 vCPUs.", "PBEsol+U single point, 2 runs (12 atoms, 8 k-points, spin-polarised): 15 to 24 s each on 4 vCPUs (Intel Xeon).", "PBEsol+U search for the lowest filling of the orbitals (12 atoms, 8 k-points, spin-polarised, light settings): 2.5 min on 4 vCPUs (Intel Xeon).", "Together these used 2.7 vCPU-hours."]}}